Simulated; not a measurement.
{"step": "SiHN(CH3)2* → SiN(CH3)2* + H*", "face": "ZrSi₂(021)", "about": "Part of a network of reactions for the thermal atomic layer deposition of ZrSi2 on itself. The slab was cut from the crystal at rev-vdW-DF2's lattice (a = 3.698, b = 14.789, c = 3.674 Å), and is 8.9 Å thick, with its lowest 56% of atoms held and Si outermost. In rev-vdW-DF2 it had the lowest surface energy, by only 2.8%, of 36 endings of 9 low-index faces that aren't polar, each in its smallest cell, at chemical potentials midway between those of the film's equilibria with its two neighbouring solids. In rev-vdW-DF2's tests of this slab with Cl, CO and an adatom, a finer k-mesh than the energies' moved an energy of adsorption by up to 0.02 eV (1.3%), a wider cell (where the site was the same) by 0.03 eV (2.3%), and more held layers by 0.10 eV (7.1%), where the percentages are of those energies' mean size. By rev-vdW-DF2's static energies this ending would take up more Si even at the film's Si-poor limit, so a lone fragment here binds to a face that would probably be partly covered.", "method": "Plane-wave PAW DFT in our DFT code. rev-vdW-DF2 made the structures and vibrations, from starts that learned potentials proposed, and r²SCAN+rVV10, optB88-vdW and RPBE are single points on those structures. optB88-vdW is close kin to rev-vdW-DF2, so their agreement shows little, and RPBE has no dispersion, so it binds large fragments too weakly. A star marks what is adsorbed. Each fragment is alone in its cell on a clean face, where a film that grows is crowded and rough. Energies are electronic, with no zero-point energy unless they say so. The slab is Zr18Si36, with its lowest 30 atoms held, in a cell of 0.92 nm² by 27.5 Å, with a dipole correction. Its k-mesh is 2×2 shifted for structures and 3×3 for energies, which are extrapolated from a Gaussian smearing of 0.2 eV. Each energy had a search for lower electronic states. rev-vdW-DF2's also tested for a magnet, and the other methods have spin only where it found one. Wavenumbers are with the slab held still, so by the reduced mass the stretch of a bond to one of its atoms is too low, by up to about half where that atom is much the lighter. Reactants and products are each at their lowest found, and apart, from runs that aren't among those timed here. Atoms count as bonded within 1.22 times the sum of their covalent radii plus 0.1 Å, and hollows of different stacking aren't told apart.", "search": "The learned potential PET-MAD began 18 scans and 40 guesses with the bonds half made, and refined the lowest, which it also tried at 24 other places. Another learned potential climbed from 32 copies of the lowest tops. DFT tried 4 of the lowest paths, and a lower one may exist. Moves between sites and conformers are taken to be faster than the step. One calculator jumped between all these structures, which is the likely cause of any warning on its trajectory's energy.", "known_errors": ["Against 15 barriers of small molecules on Ru, Rh, Ir and NiAl, derived from measurements (three are those of functionals that match molecular beams, one of them RPBE), the mean absolute error was 0.41 eV (46% of the mean size) in rev-vdW-DF2, 0.50 (55%) in r²SCAN+rVV10, 0.35 (39%) in optB88-vdW and 0.16 (18%) in RPBE. On average rev-vdW-DF2 put the 7 from the gas 0.56 eV (77%) too low, the 5 splittings on the surface 0.29 eV (31%) too low and the 3 recombinations 0.28 eV (22%) too high. In rev-vdW-DF2, 29 differences between them of over 0.2 eV (0.87 on average) were 58% off, and 86% had the right sign. So rev-vdW-DF2 missed our pass mark (0.2 eV and 25%, with differences under 50% off and 85% right in sign). RPBE met it. Trends between faces are barely tested. No measured case had a halogen, a precursor or a large ligand, or was on Mo or a silicide.", "A random 162 steps were searched again on PET-MAD alone, about three times as hard and from another seed. In rev-vdW-DF2 its top was over 0.1 eV lower (about 14% of a typical barrier) in 24, and that much higher in 11. Only 10 of the lower ones were converged saddles that lead to the products, and those were at most 0.5 eV lower.", "As a test of the program alone, VASP made r²SCAN+rVV10 single points on the same structures for 1099 steps of smaller fragments without spin. Its barriers differed from our DFT code's by a mean 0.004 eV (0.6% of their mean size), and by at most 0.03."], "outcome": "The top is a saddle that was converged on DFT's forces, with a negative curvature along its mode. DFT relaxations from its two sides gave the structures before and after it. Those could stop at 0.05 eV/Å, so either may be a shelf and no true minimum.", "top_above_the_reactants_eV": {"rev-vdW-DF2": 0.26, "r²SCAN+rVV10": 0.27, "optB88-vdW": 0.3, "RPBE": 0.24, "range": "0.06 eV, 22% of their mean size (0.04 eV without RPBE)"}, "reaction_energy_eV": {"rev-vdW-DF2": -0.66, "r²SCAN+rVV10": -0.71, "optB88-vdW": -0.59, "RPBE": -0.68, "range": "0.12 eV, 18% of their mean size (0.12 eV without RPBE)", "signs": "agree"}, "rates": {"about": "By transition-state theory, at kT/h over the highest in free energy of the top and the two sides, with no tunnelling, diffusion or count of equivalent paths. Where two fragments meet, a constant is per site, and is to be multiplied by both coverages. The adsorbate's atoms vibrate harmonically on a rigid slab, with imaginary modes and those under 50 cm⁻¹ raised to that, which understates the entropy of what is loosely bound.", "°C": [200, 300, 400], "forward": {"rev-vdW-DF2_zero_point_change_to_the_top_eV": -0.09, "rev-vdW-DF2_prefactor_over_the_top_at_300_°C_per_s": "1.7e+13", "log10_rate_constant_per_s": {"rev-vdW-DF2": [11.3, 11.7, 12.0], "r²SCAN+rVV10": [11.2, 11.6, 11.9], "optB88-vdW": [10.9, 11.3, 11.7], "RPBE": [11.5, 11.9, 12.2], "range": [0.6, 0.6, 0.5], "range_without_RPBE": [0.4, 0.4, 0.3]}}, "backward": {"rev-vdW-DF2_zero_point_change_to_the_top_eV": -0.06, "rev-vdW-DF2_prefactor_over_the_top_at_300_°C_per_s": "9.5e+12", "log10_rate_constant_per_s": {"rev-vdW-DF2": [3.7, 5.4, 6.6], "r²SCAN+rVV10": [3.1, 4.9, 6.1], "optB88-vdW": [4.0, 5.6, 6.8], "RPBE": [3.8, 5.4, 6.6], "range": [0.9, 0.7, 0.7], "range_without_RPBE": [0.9, 0.7, 0.7]}}}, "in_rev-vdW-DF2": {"apart": {"SiHN(CH3)2*": "Si to 2 Si and 2 Zr; H to 1 Zr", "SiN(CH3)2*": "Si to 3 Si and 2 Zr", "H*": "H to 1 Si and 1 Zr"}, "along_the_path": {"before": {"eV_against_the_top_on_the_structures_mesh": -0.25, "parting_Si10–H11_Å": 1.61, "bonded": "Si to 2 Si and 2 Zr; H to 1 Zr"}, "top": {"eV_against_the_top_on_the_structures_mesh": 0.0, "parting_Si10–H11_Å": 2.05, "bonded": "Si to 2 Si and 2 Zr; H to 1 Zr"}, "after": {"eV_against_the_top_on_the_structures_mesh": -0.14, "parting_Si10–H11_Å": 2.91, "bonded": "Si to 2 Si and 2 Zr; H to 1 Si and 1 Zr"}}, "at_the_top": {"bonds_to_the_slab_Å": {"Si10–Si(s)": [2.27, 2.36], "Si10–Zr(s)": [2.76, 3.11], "H11–Zr(s)": [2.01]}, "own_bonds_Å": {"C1–N5": 1.46, "N5–C6": 1.46, "N5–Si10": 1.71}, "bader_charge_e": -0.4, "bader_charges_e": {"C1": 0.35, "N5": -1.46, "C6": 0.35, "Si10": 0.7}, "work_function_eV": {"clean": 4.95, "with_it": 4.05}, "d_band_centre_of_the_bonded_atoms_when_clean_eV": 1.29, "largest_move_of_a_slab_atom_Å": 0.17, "wavenumbers_cm-1": "692i 30 44 63 93 165 172 192 238 259 373 384 622 678 979 1053 1076 1119 1163 1264 1275 1396 1419 1422 1430 1445 1467 2885 2889 2927 2935 2999 3011", "structure_Å": "C1 0.00 0.00 3.33; H2 -0.34 0.77 2.62; H3 -0.87 -0.33 3.93; H4 0.74 0.46 4.01; N5 0.58 -1.12 2.61; C6 1.09 -2.19 3.46; H7 0.30 -2.57 4.12; H8 1.46 -3.03 2.85; H9 1.93 -1.83 4.09; Si10 0.73 -1.18 0.91; H11 -0.82 -2.43 0.44; Zr(s) 0.15 -2.75 -1.29; Zr(s) 2.27 0.39 -1.30; Si(s) -0.50 0.13 -0.49; Si(s) 2.71 -2.16 0.09"}}, "run_times": ["a search for a fragment's poses with the learned potential PET-MAD (65 atoms): 415 s on 16 vCPUs (AMD EPYC).", "a search for a step's saddles with the learned potential PET-MAD (65 atoms): 516 s on 16 vCPUs (Intel Xeon).", "rev-vdW-DF2 search for a saddle and its ends in our DFT code, with the learned potential PET-MAD choosing the steps, 2 runs (65 atoms): 143 to 417 s each on 16 vCPUs (AMD EPYC).", "rev-vdW-DF2 relaxation of a slab in our DFT code (54 atoms): 18 s on 16 vCPUs (AMD EPYC).", "rev-vdW-DF2 single point on a slab in our DFT code, with a search for lower electronic states, 3 runs (54 to 65 atoms): 10 to 330 s each on 16 vCPUs (AMD EPYC, Intel Xeon).", "r²SCAN+rVV10 single point on a slab in our DFT code, with a search for lower electronic states, 2 runs (54 to 65 atoms): 69 to 227 s each on 16 vCPUs (AMD EPYC, Intel Xeon).", "optB88-vdW single point on a slab in our DFT code, with a search for lower electronic states, 2 runs (54 to 65 atoms): 45 to 75 s each on 16 vCPUs (Intel Xeon).", "RPBE single point on a slab in our DFT code, with a search for lower electronic states, 2 runs (54 to 65 atoms): 17 to 42 s each on 16 vCPUs (AMD EPYC, Intel Xeon).", "searches for saddles and their ends with a learned potential, and not DFT (65 atoms): 13 s on one shared H100.", "rev-vdW-DF2 force constants of an adsorbate by finite differences in our DFT code, 2 runs (65 atoms): 592 to 1,007 s each on 16 vCPUs (Intel Xeon)."]}